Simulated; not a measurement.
{"formula": "TbBiCl6", "space_group": "C2", "property": "effective masses", "method": {"name": "r²SCAN+rVV10 without spin–orbit coupling or phonons, as the bare bands' conductivity masses, averaged over each edge's carriers at 300 K", "program": "Our DFT code and BoltzTraP2 26.3.1"}, "notes": ["The layers lie in the ab plane.", "A carrier's mass is the harmonic mean over directions.", "The distance to the next band is the least at one k-point, among the states within 0.1 eV of the edge.", "Spin–orbit coupling on its heavy atoms can change the masses markedly.", "Real 4f levels, which are left out, can lie within the gap, and then take the place of a band edge.", "Coordinates of k are in the reciprocal axes of the conventional cell.", "The remaining notes are on the crystal's structure and ground state.", "Tb is calculated as trivalent, with its 4f electrons held in the core, so their moment and levels are left out. Its PAW file is pslibrary's, regenerated with an added f projector that was set by agreement with VASP.", "Without spin–orbit coupling, the gap in r²SCAN+rVV10 of a compound of Pb, Bi or Po can be far wider than the real one, as it is in PbTe and Bi₂Te₃.", "With spin–orbit coupling a gap in r²SCAN+rVV10 is usually too narrow, so it needn't be nearer the real one than the gap without.", "The ground state's values with spin–orbit coupling are our DFT code's without it, plus the changes that VASP finds in r²SCAN, since our DFT code can't add it with our PAW files that hold 4f electrons in the core."], "caution": "Some of these results are doubtful; see the notes after them.", "structure": {"cell": {"a": 6.932, "b": 11.967, "c": 6.321, "beta": 111.25}, "sites": [["Tb", "2a", 0, 0, 0], ["Bi", "2a", 0, 0.6676, 0], ["Cl", "4c", 0.2271, 0.8372, 0.2571], ["Cl", "4c", 0.2374, 0.007, 0.7516], ["Cl", "4c", 0.2468, 0.6563, 0.7498]], "relaxed_in": "r²SCAN+rVV10", "starting_structure": "a calculated one from the Open Quantum Materials Database"}, "values": {"electron_mass_mₑ": 6.9, "electron_masses_by_direction_mₑ": {"along b": 5.4, "at 9° from the normal to the bc plane": 6.1, "at 9° from c": 11}, "electron_mass_within_layers_mₑ": 5.8, "electron_density_of_states_mass_mₑ": 7.5, "effective_density_of_conduction_states_at_300_K_per_cm3": 5.1e+20, "conduction_bottom_at": "near k = (0.06, 0, 0.26)", "distance_to_the_next_conduction_band_eV": 0.12, "hole_mass_mₑ": 3.4, "hole_masses_by_direction_mₑ": {"at 20° from the normal to the bc plane": 2.1, "at 20° from c": 4.3, "along b": 5.6}, "hole_mass_within_layers_mₑ": 3.6, "hole_density_of_states_mass_mₑ": 6.2, "effective_density_of_valence_states_at_300_K_per_cm3": 3.9e+20, "valence_top_at": "near k = (0.22, 0.06, 0.27)", "distance_to_the_next_valence_band_eV": 0.43}, "ground_state": {"method": "r²SCAN+rVV10", "program": "our DFT code", "energy_above_hull_meV_per_atom": 37, "magnetic_order_without_4f_moments": "none"}, "notes_on_the_results": {"notes": ["The remaining notes are on the crystal's structure and ground state.", "The ground state's band edges weren't searched for again with spin–orbit coupling, so its gap with that may be too wide."], "on_the_method": {"known_error": "We have no test on bands as narrow as its electrons' and holes', whose masses depend strongly on the functional, and whose real carriers often hop as small polarons."}}, "run_times": {"this_property": ["Our DFT code, r²SCAN+rVV10 single point with band energies, 4 runs (8 atoms, 36 k-points): from 14 s (bands at 76 k-points) to 29 s (bands at 320 k-points) on 16 vCPUs (Intel Xeon), summing to 73 s.", "Our DFT code, r²SCAN+rVV10 single point with band energies, 2 runs (8 atoms, 36 k-points): 12 s (bands at 2 k-points) and 13 s (bands at 16 k-points) on 4 vCPUs (Intel Xeon).", "BoltzTraP2, band interpolation and Boltzmann transport (8 atoms, 5 bands, 325 irreducible k-points): 12 s on 4 vCPUs (AMD EPYC).", "Together these used 22 vCPU-minutes."]}}